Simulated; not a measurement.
{"formula": "NaCuUTe3", "space_group": "Cmcm", "property": "electric field gradients and quadrupole couplings", "method": {"name": "r²SCAN+rVV10", "program": "dft", "known_error": "In our tests on 74 crystals, none a known magnet or with a U, 83 quadrupole couplings lay typically 10% from the measured ones, but small ones can be far off, and in four salts with nearly degenerate d orbitals Fe's Mössbauer splittings were mostly 1.6 to 3 times too large."}, "notes": ["The gradients are for atoms at rest. Vzz is the tensor's principal value of largest size. A coupling is the size of eQVzz/h, for the isotope's tabulated quadrupole moment Q (Stone, IAEA, INDC(NDS)-0833, 2021). A site's number counts its element's sites in the structure's order.", "Spin–orbit coupling is left out, which can move the gradients at and beside U and Te. In our tests it moved some heavy elements' by next to nothing, and Bi's in Bi₂Se₃ by over half.", "The gradients are those of the magnetic state, whose order, uneven filling of the orbitals or slight distortion can give a site a gradient or an asymmetry that the structure's symmetry forbids. Where it makes a site's atoms differ, the largest is given. An NQR line leaves out the hyperfine field of that order, which would split it.", "The remaining notes are on the crystal's structure and ground state.", "A partly filled 5f shell has several states in r²SCAN, and a calculation can end in one that is up to 0.1 eV per atom above the lowest, with another gap and another ranking of the magnetic orders.", "The ground state's moments on uranium are the spins alone, without the orbital moments that spin–orbit coupling brings. The real moments on uranium, and their order, may be quite different, or they may vanish.", "r²SCAN+rVV10 can choose the wrong magnetic order, or give one to a crystal that really has none."], "caution": "Some of these results are doubtful; see the notes after them.", "structure": {"cell": {"a": 4.252, "b": 14.461, "c": 11.342}, "sites": [["Na", "4c", 0, 0.2415, 0.25], ["Cu", "4c", 0, 0.5275, 0.25], ["U", "4a", 0, 0, 0], ["Te", "4c", 0, 0.9187, 0.25], ["Te", "8f", 0, 0.3589, 0.5724]], "relaxed_in": "r²SCAN+rVV10", "starting_structure": "a calculated one from the Open Quantum Materials Database"}, "values": {"sites": {"Na": {"Vzz_1e21_V_per_m2": -0.25, "asymmetry": 0.03, "isotope": "23Na", "quadrupole_coupling_size_MHz": 0.631, "highest_NQR_line_MHz": 0.315}, "Cu": {"Vzz_1e21_V_per_m2": -0.42, "asymmetry": 0.46, "Vzz_axis": "along a", "isotope": "63Cu", "quadrupole_coupling_size_MHz": 2.26, "highest_NQR_line_MHz": 1.17}, "U": {"Vzz_1e21_V_per_m2": null}, "Te1": {"Vzz_1e21_V_per_m2": 13.4, "asymmetry": 0.92}, "Te2": {"Vzz_1e21_V_per_m2": 16.8, "asymmetry": 0.21}}}, "ground_state": {"method": "r²SCAN+rVV10", "program": "dft", "energy_above_hull_meV_per_atom": 0, "magnetic_order": "antiferromagnetic"}, "notes_on_the_results": {"notes": ["In 10²¹ V/m², Vzz comes out as +9.82 (asymmetry 0.50) at U. That isn't given as a value, since the f shell may be partly filled, and this calculation can't be relied on for which of its orbitals are filled.", "By Löwdin's projections, Cu's d orbitals hold 9.78 electrons, and dxy + dx²−y² − (dxz + dyz)/2 − dz² is −0.03, with z along the axis of Vzz. These counts move charge from anions to cations, so they compare only between sites with like neighbours, and to about 0.03 electron. A positive imbalance makes Vzz more positive, but uneven p orbitals, which aren't counted, often outweigh it.", "Where the asymmetry is near 1, Vzz's sign and axis say little.", "The remaining notes are on the crystal's structure and ground state.", "The ground state's band edges weren't searched for again with spin–orbit coupling, so its gap with that may be too wide.", "In r²SCAN+rVV10, a gap as narrow as this crystal's is often half the real one, or less."]}, "run_times": {"this_property": ["r²SCAN+rVV10 single point with electric field gradients (24 atoms, 96 k-points, spin-polarised): 15 min on 16 vCPUs (AMD EPYC).", "r²SCAN+rVV10 single point (24 atoms, 96 k-points, spin-polarised): 19 min on 16 vCPUs (AMD EPYC).", "Together these used 9.2 vCPU-hours."]}}